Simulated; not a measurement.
{"formula": "Ca2PtInO6", "space_group": "P2_1/c", "property": "electric field gradients and quadrupole couplings", "method": {"name": "r²SCAN", "program": "dft", "known_error": "In our tests on 74 crystals, none a known magnet or with a U, 83 quadrupole couplings lay typically 10% from the measured ones, but small ones can be far off, and in four salts with nearly degenerate d orbitals Fe's Mössbauer splittings were mostly 1.6 to 3 times too large."}, "notes": ["The gradients are for atoms at rest. Vzz is the tensor's principal value of largest size. A coupling is the size of eQVzz/h, for the isotope's tabulated quadrupole moment Q (Stone, IAEA, INDC(NDS)-0833, 2021). A site's number counts its element's sites in the structure's order.", "Spin–orbit coupling is left out, which can move the gradients at and beside Pt and In. In our tests it moved some heavy elements' by next to nothing, and Bi's in Bi₂Se₃ by over half.", "The gradients are those of the magnetic state, whose order, uneven filling of the orbitals or slight distortion can give a site a gradient or an asymmetry that the structure's symmetry forbids. Where it makes a site's atoms differ, the largest is given. An NQR line leaves out the hyperfine field of that order, which would split it.", "The remaining notes are on the crystal's structure and ground state.", "Without a U, r²SCAN can turn an insulating oxide or halide with moments into a metal.", "r²SCAN can give a metal moments that are too large, or that the real one lacks, and can choose the wrong order."], "caution": "Some of these results are doubtful; see the notes after them.", "structure": {"cell": {"a": 5.479, "b": 5.702, "c": 9.538, "beta": 124.68}, "sites": [["Ca", "4e", 0.233, 0.0617, 0.75], ["Pt", "2a", 0, 0, 0], ["In", "2d", 0.5, 0, 0.5], ["O", "4e", 0.1217, 0.2087, 0.4407], ["O", "4e", 0.2391, 0.6892, 0.444], ["O", "4e", 0.3495, 0.0417, 0.239]], "relaxed_in": "r²SCAN", "starting_structure": "a calculated one from the Alexandria database"}, "values": {"sites": {"Ca": {"Vzz_1e21_V_per_m2": -2.72, "asymmetry": 0.37, "isotope": "43Ca", "quadrupole_coupling_size_MHz": 2.69, "highest_NQR_line_MHz": 0.568}, "Pt": {"Vzz_1e21_V_per_m2": null}, "In": {"Vzz_1e21_V_per_m2": -2.43, "asymmetry": 0.5, "Vzz_axis": "at 34° to its shortest bond (to O)", "isotope": "115In", "quadrupole_coupling_size_MHz": 45.4, "highest_NQR_line_MHz": 7.41}, "O1": {"Vzz_1e21_V_per_m2": 12.0, "asymmetry": 0.16, "isotope": "17O", "quadrupole_coupling_size_MHz": 7.42, "highest_NQR_line_MHz": 2.21}, "O2": {"Vzz_1e21_V_per_m2": 12.4, "asymmetry": 0.09, "isotope": "17O", "quadrupole_coupling_size_MHz": 7.67, "highest_NQR_line_MHz": 2.3}, "O3": {"Vzz_1e21_V_per_m2": 12.4, "asymmetry": 0.15, "isotope": "17O", "quadrupole_coupling_size_MHz": 7.7, "highest_NQR_line_MHz": 2.3}}}, "ground_state": {"method": "r²SCAN", "program": "dft", "energy_above_hull_meV_per_atom": 52, "magnetic_order": "ferromagnetic", "kind_of_order_is_decided_in_this_method": false}, "notes_on_the_results": {"notes": ["In 10²¹ V/m², Vzz comes out as +12.0 (asymmetry 0.39) at Pt. That isn't given as a value, since it's what is left of large parts that cancel, on which our codes have disagreed.", "By Löwdin's projections, In's p orbital along the axis of Vzz holds 0.44 electrons, and the two across it 0.42 each on average. These counts move charge from anions to cations, so they compare only between sites with like neighbours, and to about 0.03 electron. In our tests an imbalance of under 0.2 electron followed the gradient poorly.", "At Ca, O1, O2 and O3, a coarser mesh of k-points may change the gradient by up to a quarter, or by 0.04 × 10²¹ V/m² where it is small.", "The remaining notes are on the crystal's structure and ground state.", "The magnetic order is undecided, since the lowest states are too close to rank with confidence.", "The moments vanish in a run with spin–orbit coupling, so the magnetic order that is given may exist only without it."]}, "run_times": {"this_property": ["r²SCAN single point with electric field gradients, 2 runs (20 atoms, spin-polarised): 66 s (378 k-points) and 2.0 min (768 k-points) on 16 vCPUs (AMD EPYC).", "r²SCAN single point (20 atoms, 420 k-points, spin-polarised): 79 s on 16 vCPUs (AMD EPYC).", "Together these used 70 vCPU-minutes."]}}